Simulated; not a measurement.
{"formula": "Cs2NiPuO6", "space_group": "C2/m", "property": "band gap", "method": {"name": "HSE06, without phonons or spin–orbit coupling", "program": "dft", "known_error": "We have no test on such magnets, and in our tests on four magnetic dioxides of actinides HSE06 missed the measured gap by 0.3 eV on average."}, "notes": ["Spin–orbit coupling, which is left out, splits a partly filled f shell, and may change this gap markedly.", "Coordinates of k are in the reciprocal axes of the conventional cell.", "The remaining notes are on the crystal's structure and ground state.", "A partly filled 5f shell has several states in r²SCAN, and a calculation can end in one that is up to 0.1 eV per atom above the lowest, with another gap and another ranking of the magnetic orders. An order of the 5f electrons can distort a crystal far more here than it really does: in our tests it strained a cubic one by 3.5%.", "r²SCAN puts the filled 5f levels of plutonium too high and the empty ones too low, so the real gap may be much wider than r²SCAN's, as it was by 1.5 to 2 eV in our tests of three dioxides.", "r²SCAN+U can choose the wrong magnetic order, or give one to a crystal that really has none."], "caution": "The crystal's structure or ground state is in some doubt; see the notes after the results.", "structure": {"cell": {"a": 15.449, "b": 6.474, "c": 10.63, "beta": 133.3}, "sites": [["Cs", "4i", 0.3325, 0, 0.4245], ["Cs", "4i", 0.3338, 0, 0.9274], ["Ni", "2a", 0, 0, 0], ["Ni", "2c", 0, 0, 0.5], ["Pu", "4i", 0.0122, 0, 0.7616], ["O", "4i", 0.1236, 0, 0.5026], ["O", "4i", 0.1465, 0, 0.0112], ["O", "8j", 0.0565, 0.1975, 0.1763], ["O", "8j", 0.0739, 0.2024, 0.6986]], "relaxed_in": "r²SCAN+U (U = 2.4 eV on Ni)", "starting_structure": "a calculated one from the Alexandria database"}, "values": {"band_gap_eV": 2.01, "gap_type": "direct", "valence_top_at": "zone-boundary point k = (0, 0, 0.5)", "conduction_bottom_at": "zone-boundary point k = (0, 0, 0.5)", "least_direct_gap_eV": 2.01, "band_gap_with_spin_orbit_eV": null, "sizes_of_the_largest_moments_within_atomic_spheres_μB": {"Pu": 1.4, "Ni": 0.96, "O": 0.15}}, "ground_state": {"method": "r²SCAN+U", "program": "dft", "energy_above_hull_meV_per_atom": 134, "band_gap_eV": 0.79, "band_gap_with_spin_orbit_eV": 0.69, "magnetic_order": "ferromagnetic", "kind_of_order_is_decided_in_this_method": false}, "notes_on_the_results": {"notes": ["Both edges belong to the majority spin.", "The valence bands are as high at the zone-boundary point k = (1, 0, 0), to within 0.01 eV.", "HSE06 with spin–orbit coupling isn't set up here for magnets. The change that the coupling makes in r²SCAN+U would leave a gap of 1.91 eV, but what it does to this partly filled shell there needn't hold in HSE06.", "The remaining notes are on the crystal's structure and ground state.", "The crystal's relaxation began in space group P-3m1 with 10 atoms in the primitive cell, and didn't keep that symmetry.", "The ground state's moments on plutonium are the spins alone, without the orbital moments that spin–orbit coupling brings. The real moments on plutonium, and their order, may be quite different, or they may vanish.", "The magnetic order is undecided, since an order that lay near or below parallel spins in rougher runs has no final run on this structure."]}, "run_times": {"this_property": ["HSE06 single point with band energies, 2 runs (20 atoms, 24 k-points, bands at 3 k-points, spin-polarised): 5.5 to 7.9 min each on 16 vCPUs (AMD EPYC).", "PBEsol+U single point, 2 runs (20 atoms, 12 k-points, spin-polarised): 75 s to 1.7 min each on 4 vCPUs (Intel Xeon).", "PBEsol+U search for the lowest filling of the orbitals (20 atoms, 12 k-points, spin-polarised, light settings): 3.6 min on 4 vCPUs (Intel Xeon).", "Together these used 4.0 vCPU-hours."]}}